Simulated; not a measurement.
{"formula": "WFeIr2", "space_group": "Pmmm", "property": "orbital make-up of the electronic states", "method": {"name": "r²SCAN, with Löwdin's projections of the states", "program": "our DFT code", "known_error": "In our tests on 61 crystals, our DFT code and VASP agreed within 0.05 eV on a centre and 1 point on a share nine times in ten, but another choice of orbitals often changes a share by 10 to 60% of itself, and typically moves a centre by 0.1 eV, or by 0.3 for an early metal's d and 0.7 for a metal's p."}, "notes": ["Our DFT code projects the states on free atoms' orbitals, made orthogonal by Löwdin's method, and our own script averages over energy, so counts and shares are approximate.", "A shell's centre is the mean energy of the middle 80% of its filled states, over all its element's atoms, and its marks are the means around their 10% and 90% points. Its count includes its share of the bonds, so a formally empty shell has one too.", "Energies are from the Fermi level, and states are counted down to −12 eV, or −17 for W 5d. A shell may have gaps between its marks, so its centre is a mean and needn't be a level. Weight in a distant band can pull a mark far out, and the centre too.", "Densities of states are of both spins, and are converged to about 5%, except beside narrow peaks and in dips. Those at the Fermi level are averaged over about 0.1 eV, so beside a steep edge they take in its tail.", "The rest of the states lies in shells that aren't named, such as most elements' outer s, or in no orbital, as between the atoms. Most metals' empty p shells aren't projected on, so their neighbours' counts and shares take in part of that weight.", "These states are calculated without spin–orbit coupling, which would split Ir 5d and W 5d.", "The remaining notes are on the crystal's structure and ground state.", "r²SCAN puts the magnetic metals Cr, Fe and Co too low in energy beside many of their compounds, so one that has been made can seem unstable, most of all where that element is among its competing phases.", "r²SCAN can give a metal moments that are too large, or that the real one lacks, and can choose the wrong order."], "values": {"filled_shells": {"W 5d": {"electrons_per_atom": 4.9, "centre_eV": -3.48, "lower_mark_eV": -6.3, "upper_mark_eV": -0.8}, "Fe 3d": {"electrons_per_atom": 6.6, "centre_eV": -3.09, "lower_mark_eV": -5.4, "upper_mark_eV": -0.7}, "Ir 5d": {"electrons_per_atom": 7.9, "centre_eV": -3.54, "lower_mark_eV": -6.1, "upper_mark_eV": -1.0}}, "states_at_the_fermi_level_per_eV_per_atom": 0.58, "mean_states_per_eV_per_atom_in_ranges_from_the_fermi_level": {"−1.5 to 0 eV": 0.94, "−0.3 to 0 eV": 0.69, "0 to 0.3 eV": 0.52, "0 to 1.5 eV": 0.71}, "shares_at_the_fermi_level_percent": {"Ir 5d": 37, "Fe 3d": 31, "W 5d": 22, "the rest": 10}, "states_at_the_fermi_level_per_eV_per_atom_of_its_element": {"W 5d": 0.5, "Fe 3d": 0.72, "Ir 5d": 0.43}}, "structure": {"cell": {"a": 2.753, "b": 3.744, "c": 5.473}, "sites": [["W", "1a", 0, 0, 0], ["Fe", "1c", 0, 0, 0.5], ["Ir", "2t", 0.5, 0.5, 0.2568]], "relaxed_in": "r²SCAN", "starting_structure": "a calculated one from the Alexandria database"}, "ground_state": {"method": "r²SCAN", "program": "our DFT code", "energy_above_hull_meV_per_atom": 55, "magnetic_order": "ferromagnetic"}, "notes_on_the_results": {"notes": ["Within 1.5 eV of the Fermi level the density of states, per eV and atom and averaged over about 0.1 eV, is highest (1.16) at +1.20 eV. Within 1.5 eV of the Fermi level it is lowest (0.42) at +0.45 eV."]}, "run_times": {"this_property": ["Our DFT code, r²SCAN single point with density of states (4 atoms, 910 k-points, 5,184-point k-mesh for the density of states, spin-polarised): 41 s on 16 vCPUs (Intel Xeon)."]}}